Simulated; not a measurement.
{"formula": "Ba3InZr2O9", "space_group": "P-3m1", "property": "electric field gradients and quadrupole couplings", "method": {"name": "r²SCAN", "program": "dft", "known_error": "In our tests on 74 crystals, none a known magnet or with a U, 83 quadrupole couplings lay typically 10% from the measured ones, but small ones can be far off, and in four salts with nearly degenerate d orbitals Fe's Mössbauer splittings were mostly 1.6 to 3 times too large."}, "notes": ["The gradients are for atoms at rest. Vzz is the tensor's principal value of largest size. A coupling is the size of eQVzz/h, for the isotope's tabulated quadrupole moment Q (Stone, IAEA, INDC(NDS)-0833, 2021). A site's number counts its element's sites in the structure's order.", "Spin–orbit coupling is left out, which can move the gradients at and beside In. In our tests it moved some heavy elements' by next to nothing, and Bi's in Bi₂Se₃ by over half.", "The gradients are those of the magnetic state, whose order, uneven filling of the orbitals or slight distortion can give a site a gradient or an asymmetry that the structure's symmetry forbids. Where it makes a site's atoms differ, the largest is given. An NQR line leaves out the hyperfine field of that order, which would split it.", "The remaining notes are on the crystal's structure and ground state.", "r²SCAN can give a metal moments that are too large, or that the real one lacks, and can choose the wrong order."], "caution": "Some of these results are doubtful; see the notes after them.", "values": {"sites": {"Ba1": {"Vzz_1e21_V_per_m2": -0.47, "asymmetry": 0.0, "isotope": "137Ba", "quadrupole_coupling_size_MHz": 2.67, "highest_NQR_line_MHz": 1.33}, "Ba2": {"Vzz_1e21_V_per_m2": 0.34, "asymmetry": 0.0, "isotope": "137Ba", "quadrupole_coupling_size_MHz": 1.95, "highest_NQR_line_MHz": 0.973}, "In": {"Vzz_1e21_V_per_m2": -0.39, "asymmetry": 0.0, "Vzz_axis": "along c", "isotope": "115In", "quadrupole_coupling_size_MHz": 7.19, "highest_NQR_line_MHz": 1.2}, "Zr": {"Vzz_1e21_V_per_m2": 0.05, "asymmetry": 0.0, "isotope": "91Zr", "quadrupole_coupling_size_MHz": 0.211, "highest_NQR_line_MHz": 0.063}, "O1": {"Vzz_1e21_V_per_m2": -2.0, "asymmetry": 0.16, "isotope": "17O", "quadrupole_coupling_size_MHz": 1.24, "highest_NQR_line_MHz": 0.37}, "O2": {"Vzz_1e21_V_per_m2": 0.77, "asymmetry": 0.19, "isotope": "17O", "quadrupole_coupling_size_MHz": 0.479, "highest_NQR_line_MHz": 0.143}}}, "structure": {"cell": {"a": 5.969, "c": 7.325}, "sites": [["Ba", "1a", 0, 0, 0], ["Ba", "2d", "1/3", "2/3", 0.3382], ["In", "1b", 0, 0, 0.5], ["Zr", "2d", "1/3", "2/3", 0.8329], ["O", "3e", 0.5, 0, 0], ["O", "6i", 0.1695, 0.8305, 0.6709]], "relaxed_in": "r²SCAN", "starting_structure": "a calculated one from the Alexandria database"}, "ground_state": {"method": "r²SCAN", "program": "dft", "energy_above_hull_meV_per_atom": 45, "magnetic_order": "ferromagnetic", "kind_of_order_is_decided_in_this_method": false}, "notes_on_the_results": {"notes": ["By Löwdin's projections, In's p orbital along the axis of Vzz holds 0.43 electrons, and the two across it 0.43 each on average. These counts move charge from anions to cations, so they compare only between sites with like neighbours, and to about 0.03 electron. In our tests an imbalance of under 0.2 electron followed the gradient poorly.", "At Ba1, Ba2, Zr, O1 and O2, a coarser mesh of k-points may change the gradient by up to a quarter, or by 0.04 × 10²¹ V/m² where it is small.", "The remaining notes are on the crystal's structure and ground state.", "The magnetic order is undecided, since the lowest states are too close to rank with confidence.", "The ground state's Fermi level lies about 0.2 eV below a gap of about 4.6 eV, with 1 hole between them for every 15 atoms. The crystal's carriers and moments are those of holes in its anions' p bands. A functional without exact exchange spreads such holes too far, and so can a hybrid on the same symmetric structure. A real crystal would probably trap them, on single anions or in bonds between two, and not be a magnetic metal."]}, "run_times": {"this_property": ["r²SCAN single point with electric field gradients, 2 runs (15 atoms, spin-polarised): 28 s (525 k-points) and 40 s (972 k-points) on 16 vCPUs (AMD EPYC).", "r²SCAN single point (15 atoms, 525 k-points, spin-polarised): 28 s on 16 vCPUs (AMD EPYC).", "Together these used 26 vCPU-minutes."]}}